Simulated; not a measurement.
{"material": "Fm-3m HfN(100) on Fm-3m TbTe(100)", "family": "joints between two conductors", "design": {"substrate": "TbTe", "film": "HfN", "fit": 1}, "method": "One abrupt interface between two stoichiometric slabs in vacuum, at 0 K, with the film strained to the substrate. Indices are on the axes of each space group's standard setting. Each crystal was relaxed beforehand in r²SCAN+rVV10 in VASP. The learned potential PET-MAD ranked its faces and endings, and with D3 chose the arrangement, and but for magnetic metals and some other magnets set the film's thinning and inner displacements and each slab's far face, which DFT holds as they are. r²SCAN+rVV10 in our DFT code (PAW, 480 eV, dipole correction) relaxed up to 6 Å on each side of the interface, and the same atoms of each slab alone, for up to three pairs of endings. The values are those of the pair with the highest work of separation less the cost of its two cuts, which is the potential's less what the bare slabs gain in DFT.", "check_against_measurements": {"summary": "The works were compared with published values for 30 pairs. The 6 pairs of solid elements, whose values rest on estimated surface energies, were 0.27 J/m² off (root mean square), but the 24 of a metal on a carbide, nitride or boride, mostly measured as liquid drops and then raised by 28% (the median by which the solid metals' calculated surface energies exceed their liquids' measured surface tensions), were 1.3 J/m² too high on average, and their differences hardly beat predicting none (1.15 against 1.26 J/m²). The work functions of 41 faces, nearly all of elements, were 0.31 eV off, and 0.11 eV too low on average. Works between other compounds, and the distance, are unchecked. About a fifth of the library was added after this comparison: most of its magnets, ordered alloys and semimetals, every crystal of over 24 atoms, and those with Pr, Nd or a noble gas.", "properties": {"work of separation": {"bar": "missed, with an error in a change of 1.18 J/m², against a bar of 0.45 and 1.44 for predicting no change", "least_change_taken_as_resolved": "1.45 J/m²"}, "contact potential": {"bar": "missed, with an error in a change of 0.41 eV, against a bar of 0.30 and 0.82 for predicting no change", "least_change_taken_as_resolved": "0.45 eV"}}}, "known_limit": "Where our DFT code holds a lanthanide's 4f shell in the core, it uses pslibrary's PAW files with an added f projector. That projector was set by agreement with VASP, so a repeat in VASP isn't wholly independent.", "warnings": ["The 4f electrons of Tb are held in the core, as for a trivalent atom, by pslibrary's PAW files with an added f projector that was set by agreement with VASP.", "Nothing tests how far the two crystals would react in time, or whether this interface could be grown. Other faces, endings or oxygen contents can give very different values."], "caution": "Some of these results are doubtful; see the notes after them.", "substrate": {"formula": "TbTe", "space_group": "Fm-3m", "lattice_lengths_A": [6.145, 6.145, 6.145], "face": "(100)", "cells_in_the_ending": 1, "outer_planes_before_relaxing": "TbTe, TbTe at 3.1 Å", "on_the_relaxed_bare_face": "each element's outermost atom lies at a depth of 0.0 Å for Te and 0.7 Å for Tb", "bare_work_function_eV": 3.31}, "film": {"formula": "HfN", "space_group": "Fm-3m", "lattice_lengths_A": [4.514, 4.514, 4.514], "face": "(100)", "cells_in_the_ending": 1, "outer_planes_before_relaxing": "HfN, HfN at 2.3 Å", "on_the_relaxed_bare_face": "each element's outermost atom lies at a depth of 0.0 Å for N and 0.2 Å for Hf", "note": "The lattice lengths are the unstrained crystal's, and the bare levels the strained film's.", "bare_work_function_eV": 2.18}, "fit": "9 cells of HfN(100) on 5 of TbTe(100), with [01-1] along [01-3], in 94.4 Å² and 148 atoms; the film is strained by +1.5% and +1.5% in the plane and −0.2% along its normal", "values": {"work_of_separation_J_per_m2": 0.97, "shortest_distance_across_A": 2.68, "contact_potential_eV": -1.12}, "standard_errors": {}, "definitions": {"work_of_separation_J_per_m2": "The energy to part the interface into two relaxed slabs, with the film still strained.", "shortest_distance_across_A": "The shortest distance between an atom of the substrate and one of the film.", "contact_potential_eV": "The film's work function less the substrate's, on the bare faces that join."}, "search": ["the learned potential PET-MAD, with D3's dispersion, relaxed 32 placings, and has a work of separation of 0.67 J/m² for this one", "TbTe ends, before relaxing and in one cell of its face, in TbTe, TbTe at 3.1 Å", "HfN ends, before relaxing and in one cell of its face, in HfN, HfN at 2.3 Å", "the potential has no spin, and was given Y in place of Tb"], "other_endings": [], "bonding": "shortest distance across 2.68 Å (N–Tb, the film's atom first); contacts within 1.17 times their covalent radii and 0.7 Å of both atoms' shortest: N–Tb 1.1 per nm² at 2.68 Å, Hf–Te 9.5 per nm² at 2.99–3.61 Å, Hf–Tb 4.2 per nm² at 3.62–3.67 Å", "structure": {"cell_A": [[4.345, 8.691, 0.0], [-8.691, 4.345, 0.0], [0.0, 0.0, 38.4]], "symbols": "Tb Te Tb Te Tb Te Tb Te Tb Te Tb Te Tb Te Tb Te Tb Te Tb Te Tb Te Tb Te Tb Te Tb Te Tb Te Tb Te Tb Te Tb Te Tb Te Tb Te Hf N Hf N Hf N Hf N Hf N Hf N Hf N Hf N Hf N Hf N Hf N Hf N Hf N Hf N Hf N Hf N Hf N Hf N Hf N Hf N Hf N Hf N Hf N Hf N Hf N Hf N Hf N Hf N Hf N Hf N Hf N Hf N Hf N Hf N Hf N Hf N Hf N Hf N Hf N Hf N Hf N Hf N Hf N Hf N Hf N Hf N Hf N Hf N Hf N Hf N Hf N Hf N Hf N Hf N", "substrate_atoms": 40, "positions_from_the_learned_potential_A": [[-2.16, 6.48, 7.79], [-4.33, 4.3, 7.17], [-4.33, 4.3, 10.27], [-2.15, 6.48, 10.73], [-2.15, 6.52, 13.95], [-4.31, 4.34, 13.44], [-4.25, 4.38, 16.44], [-2.15, 6.63, 16.97], [-2.16, 10.82, 7.79], [-4.33, 8.65, 7.17], [-4.33, 8.65, 10.27], [-2.15, 10.82, 10.73], [-2.15, 10.87, 13.87], [-4.33, 8.69, 13.42], [-4.37, 8.64, 16.39], [-2.14, 10.86, 16.89], [-6.5, 6.48, 7.79], [-4.33, 12.99, 7.17], [-4.33, 12.99, 10.27], [-6.5, 6.48, 10.73], [-6.49, 6.5, 13.94], [-8.67, 4.34, 13.4], [0.01, 0.03, 16.36], [-6.53, 6.45, 16.98], [2.19, 6.48, 7.79], [0.02, 4.3, 7.17], [0.02, 4.3, 10.27], [2.19, 6.48, 10.73], [2.2, 6.51, 13.94], [0.02, 4.33, 13.72], [0.04, 4.43, 17.12], [2.32, 6.51, 16.97], [-2.16, 2.13, 7.79], [0.02, 8.65, 7.17], [0.02, 8.65, 10.27], [-2.15, 2.13, 10.73], [-2.17, 2.16, 13.94], [0.01, 8.67, 13.44], [0.08, 8.62, 16.43], [-2.2, 2.18, 16.98], [-7.14, 4.48, 31.05], [3.73, 8.1, 31.23], [3.73, 8.1, 28.9], [-7.14, 4.47, 28.92], [-7.14, 4.48, 26.66], [3.72, 8.1, 26.66], [3.73, 8.09, 24.41], [-7.14, 4.47, 24.44], [-7.14, 4.47, 22.19], [3.72, 8.09, 22.12], [3.71, 8.07, 20.0], [-7.14, 4.46, 19.95], [-5.69, 7.37, 31.05], [0.83, 2.3, 31.23], [0.83, 2.3, 28.9], [-5.69, 7.37, 28.92], [-5.69, 7.37, 26.66], [0.83, 2.3, 26.66], [0.83, 2.31, 24.4], [-5.69, 7.37, 24.45], [-5.71, 7.38, 22.19], [0.83, 2.3, 22.1], [0.85, 2.27, 19.9], [-5.67, 7.36, 19.99], [-4.24, 10.27, 31.05], [2.28, 5.2, 31.23], [2.28, 5.2, 28.9], [-4.24, 10.27, 28.92], [-4.24, 10.27, 26.66], [2.28, 5.2, 26.66], [2.27, 5.2, 24.4], [-4.24, 10.27, 24.44], [-4.25, 10.26, 22.19], [2.27, 5.19, 22.09], [2.29, 5.22, 19.89], [-4.24, 10.27, 19.96], [-4.24, 3.03, 31.05], [-2.07, 10.99, 31.23], [-2.07, 10.99, 28.9], [-4.24, 3.03, 28.92], [-4.24, 3.03, 26.66], [-2.07, 10.99, 26.66], [-2.07, 10.99, 24.4], [-4.24, 3.02, 24.44], [-4.24, 3.03, 22.18], [-2.07, 10.99, 22.12], [-2.07, 10.99, 19.95], [-4.25, 3.02, 19.93], [-2.79, 5.92, 31.05], [-4.96, 5.2, 31.23], [-4.96, 5.2, 28.9], [-2.79, 5.92, 28.92], [-2.79, 5.92, 26.66], [-4.97, 5.2, 26.66], [-4.97, 5.19, 24.41], [-2.79, 5.92, 24.45], [-2.78, 5.91, 22.2], [-4.97, 5.19, 22.12], [-4.99, 5.22, 19.98], [-2.82, 5.92, 20.02], [-1.34, 8.82, 31.05], [-3.51, 8.1, 31.23], [-3.52, 8.1, 28.9], [-1.34, 8.82, 28.92], [-1.34, 8.82, 26.66], [-3.52, 8.1, 26.66], [-3.52, 8.1, 24.41], [-1.35, 8.82, 24.44], [-1.34, 8.81, 22.18], [-3.52, 8.09, 22.12], [-3.5, 8.08, 19.99], [-1.35, 8.82, 19.93], [-1.34, 1.58, 31.05], [0.83, 9.54, 31.23], [0.83, 9.55, 28.9], [-1.34, 1.58, 28.92], [-1.34, 1.58, 26.66], [0.83, 9.55, 26.66], [0.82, 9.54, 24.4], [-1.34, 1.58, 24.45], [-1.34, 1.59, 22.2], [0.83, 9.54, 22.12], [0.85, 9.55, 19.98], [-1.35, 1.55, 20.01], [0.11, 4.48, 31.05], [-2.07, 3.75, 31.23], [-2.07, 3.75, 28.9], [0.11, 4.47, 28.92], [0.1, 4.48, 26.66], [-2.07, 3.75, 26.66], [-2.07, 3.75, 24.4], [0.1, 4.47, 24.39], [0.1, 4.47, 22.08], [-2.07, 3.75, 22.09], [-2.1, 3.72, 19.89], [0.1, 4.47, 19.74], [1.55, 7.37, 31.05], [-0.62, 6.65, 31.23], [-0.62, 6.65, 28.9], [1.55, 7.37, 28.92], [1.55, 7.37, 26.66], [-0.62, 6.65, 26.66], [-0.62, 6.64, 24.4], [1.55, 7.37, 24.45], [1.53, 7.35, 22.2], [-0.62, 6.64, 22.09], [-0.65, 6.66, 19.89], [1.56, 7.39, 20.0]], "relaxed_positions_A": [[-2.16, 6.48, 7.79], [-4.33, 4.3, 7.17], [-4.33, 4.3, 10.27], [-2.15, 6.48, 10.73], [-2.16, 6.5, 13.97], [-4.31, 4.32, 13.46], [-4.29, 4.34, 16.47], [-2.15, 6.57, 17.0], [-2.16, 10.82, 7.79], [-4.33, 8.65, 7.17], [-4.33, 8.65, 10.27], [-2.15, 10.82, 10.73], [-2.14, 10.85, 13.89], [-4.33, 8.68, 13.44], [-4.36, 8.63, 16.44], [-2.17, 10.84, 16.93], [-6.5, 6.48, 7.79], [-4.33, 12.99, 7.17], [-4.33, 12.99, 10.27], [-6.5, 6.48, 10.73], [-6.47, 6.48, 13.98], [-8.66, 4.33, 13.45], [0.0, 0.03, 16.44], [-6.5, 6.45, 17.03], [2.19, 6.48, 7.79], [0.02, 4.3, 7.17], [0.02, 4.3, 10.27], [2.19, 6.48, 10.73], [2.21, 6.52, 13.97], [0.03, 4.32, 13.66], [0.04, 4.37, 17.07], [2.28, 6.51, 17.01], [-2.16, 2.13, 7.79], [0.02, 8.65, 7.17], [0.02, 8.65, 10.27], [-2.15, 2.13, 10.73], [-2.16, 2.13, 13.98], [0.02, 8.66, 13.46], [0.05, 8.65, 16.46], [-2.19, 2.17, 17.02], [-7.15, 4.45, 31.02], [3.72, 8.07, 31.2], [3.72, 8.08, 28.87], [-7.15, 4.45, 28.89], [-7.15, 4.45, 26.63], [3.71, 8.08, 26.63], [3.72, 8.07, 24.38], [-7.15, 4.46, 24.43], [-7.16, 4.45, 22.2], [3.71, 8.08, 22.09], [3.69, 8.05, 19.94], [-7.14, 4.44, 19.97], [-5.7, 7.35, 31.02], [0.82, 2.28, 31.2], [0.82, 2.28, 28.87], [-5.7, 7.35, 28.89], [-5.7, 7.35, 26.63], [0.82, 2.28, 26.63], [0.81, 2.29, 24.37], [-5.7, 7.35, 24.43], [-5.7, 7.36, 22.2], [0.81, 2.28, 22.08], [0.83, 2.24, 19.9], [-5.69, 7.34, 20.0], [-4.25, 10.25, 31.02], [2.27, 5.18, 31.2], [2.27, 5.18, 28.87], [-4.25, 10.25, 28.89], [-4.25, 10.25, 26.63], [2.27, 5.18, 26.63], [2.26, 5.17, 24.37], [-4.26, 10.25, 24.43], [-4.25, 10.24, 22.2], [2.27, 5.17, 22.08], [2.29, 5.18, 19.9], [-4.25, 10.26, 19.97], [-4.25, 3.01, 31.02], [-2.08, 10.97, 31.2], [-2.08, 10.97, 28.87], [-4.25, 3.0, 28.89], [-4.25, 3.01, 26.63], [-2.08, 10.97, 26.63], [-2.08, 10.97, 24.38], [-4.25, 3.0, 24.43], [-4.25, 3.02, 22.19], [-2.08, 10.97, 22.09], [-2.08, 10.98, 19.92], [-4.26, 2.99, 19.95], [-2.8, 5.9, 31.02], [-4.97, 5.18, 31.2], [-4.98, 5.18, 28.87], [-2.8, 5.9, 28.89], [-2.8, 5.9, 26.63], [-4.98, 5.18, 26.63], [-4.98, 5.17, 24.38], [-2.8, 5.91, 24.43], [-2.8, 5.89, 22.2], [-4.97, 5.18, 22.09], [-5.0, 5.2, 19.94], [-2.82, 5.91, 20.01], [-1.35, 8.8, 31.02], [-3.53, 8.07, 31.2], [-3.53, 8.08, 28.87], [-1.35, 8.8, 28.89], [-1.36, 8.8, 26.63], [-3.53, 8.08, 26.63], [-3.53, 8.08, 24.38], [-1.36, 8.79, 24.43], [-1.34, 8.8, 22.2], [-3.53, 8.08, 22.09], [-3.51, 8.06, 19.94], [-1.37, 8.8, 19.95], [-1.35, 1.56, 31.02], [0.82, 9.52, 31.2], [0.82, 9.52, 28.87], [-1.35, 1.56, 28.89], [-1.36, 1.56, 26.63], [0.82, 9.52, 26.63], [0.81, 9.53, 24.38], [-1.36, 1.56, 24.43], [-1.35, 1.55, 22.2], [0.81, 9.52, 22.09], [0.84, 9.54, 19.94], [-1.37, 1.54, 20.01], [0.1, 4.45, 31.02], [-2.08, 3.73, 31.2], [-2.08, 3.73, 28.87], [0.1, 4.45, 28.89], [0.09, 4.45, 26.63], [-2.08, 3.73, 26.63], [-2.07, 3.73, 24.37], [0.09, 4.45, 24.39], [0.09, 4.45, 22.12], [-2.08, 3.73, 22.08], [-2.11, 3.71, 19.9], [0.09, 4.45, 19.75], [1.54, 7.35, 31.02], [-0.63, 6.63, 31.2], [-0.63, 6.63, 28.87], [1.54, 7.35, 28.89], [1.54, 7.35, 26.63], [-0.63, 6.63, 26.63], [-0.63, 6.62, 24.37], [1.55, 7.35, 24.43], [1.53, 7.35, 22.2], [-0.63, 6.63, 22.08], [-0.65, 6.65, 19.9], [1.55, 7.36, 20.0]], "largest_force_eV_per_A": 0.019}, "notes_on_the_results": {"warnings": ["In the joined cell, through much of the slab of TbTe, some distances between neighbours have changed by about 0.3 Å beyond any strain, so it may no longer have the structure that is named."]}, "run_times": ["structure search with the learned potential PET-MAD and D3 (148 atoms): 127 s on 16 vCPUs (AMD EPYC).", "r²SCAN+rVV10 relaxation of a slab in our DFT code, 3 runs (40 to 148 atoms): 42 to 602 s each on 16 vCPUs (AMD EPYC, Intel Xeon).", "r²SCAN+rVV10 single point of a slab in our DFT code, 3 runs (40 to 148 atoms): 102 to 904 s each on 16 vCPUs (Intel Xeon)."]}